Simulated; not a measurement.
{"formula": "Na4CdU3N8", "space_group": "R-3m", "property": "point defect", "of": {"defect": "Ni on U's site"}, "method": {"name": "r²SCAN supercell at one k-point, searched from several starting structures in PBEsol, relaxed in VASP, given its energies by single points in our DFT code, corrected for its size, and set against HSE06's band edges", "program": "VASP 6.6.1 for the supercells' structures, with our DFT code for their energies, our DFT code for the band edges and the permittivity, our DFT code for the search for higher spins, and pydefect 0.10.1 for the correction", "known_error": "Twenty-nine levels of Ti to Cu, nearly all in tetrahedral semiconductors, were 0.2 eV from measured ones on average, but both in gaps of over 3.5 eV were 0.8 too high; formation energies were 0.5 eV off for Schottky and Frenkel pairs, nearly all in halides, and a like calculation of neutral oxygen vacancies was 0.8 eV off. All those tests but the oxygen vacancies' had VASP's energies for the supercells, and not our DFT code's. For those energies the cells weren't relaxed again in our DFT code, which would usually change the energies only slightly. A capture's relaxation and emission peak are more sensitive to that."}, "notes": ["Charges from +4 to −4 were calculated, in a supercell of 64 atoms whose images lie 9.7 Å apart. There, at one mean-value k-point, away from Γ, VASP relaxed 47 defect structures with PBEsol, and then, with r²SCAN, the best at each charge that the defect held. A relaxation stops, often at its first step in the second functional, once it is predicted to gain under 4 meV more in the first or 8 meV in the second, and that gain is counted. One that runs out of steps may have up to 50 meV left. The size correction (after Kumagai and Oba) uses a static permittivity of 9 to 30 by axis.", "The remaining notes are on the crystal's structure and ground state.", "One of its competing phases is an azide, and r²SCAN makes azides too stable beside N₂. So an azide can seem stable though the real one would release energy by giving off N₂.", "In our tests against measurement, r²SCAN bound U₂N₃ too strongly, by 0.12 to 0.15 eV per atom, though it had UN's formation energy right.", "With spin–orbit coupling a gap in r²SCAN is usually too narrow, so it needn't be nearer the real one than the gap without."], "caution": "Some of these results are doubtful; see the notes after them.", "structure": {"cell": {"a": 6.901, "c": 16.82}, "sites": [["Na", "3a", 0, 0, 0], ["Na", "9e", 0.5, 0, 0], ["Cd", "3b", 0, 0, 0.5], ["U", "9d", 0.5, 0, 0.5], ["N", "6c", 0, 0, 0.23], ["N", "18h", 0.1482, 0.8518, 0.1037]], "relaxed_in": "r²SCAN", "starting_structure": "a calculated one from the Alexandria database"}, "values": {"host_band_gap_eV": 2.27, "stable_charges": null, "transition_levels": [{"charges": "+3/+1", "above_valence_band_eV": null, "below_conduction_band_eV": null}, {"charges": "+1/0", "above_valence_band_eV": 0.79, "below_conduction_band_eV": 1.48}, {"charges": "0/-1", "above_valence_band_eV": null, "below_conduction_band_eV": null}, {"charges": "-1/-2", "above_valence_band_eV": null, "below_conduction_band_eV": null}, {"charges": "-2/-4", "above_valence_band_eV": null, "below_conduction_band_eV": null}], "formation_energy_with_fermi_level_at_valence_band_top_eV": {"+3": null, "+1": 1.82, "0": 2.61, "-1": 4.13, "-2": null, "-3": 7.42, "-4": 8.72}, "formation_energy_with_fermi_level_in_mid_gap_eV": null, "growth_for_these_energies": {"chemical_potentials_from_elements_at_0_K_eV": {"Ni": -0.15, "U": -4.65}, "in_equilibrium_with": ["the phases into which the crystal would decompose, in its place", "solid NaCd₂ (structure by analogy)", "solid Na₂Cd₁₁ from the Materials Project", "solid NaN₃ from the Materials Project", "solid NaUN₂ from Alexandria", "solid Na₅Ni₃N₃ (structure by analogy)"]}, "unpaired_electrons": {"+3": 3, "+1": null, "0": 2, "-1": 1, "-2": null, "-4": 2}, "capture_of_a_carrier": {"charge_before": -4, "captures": "hole", "zero_phonon_line_eV": 1.3, "relaxation_energy_eV": null, "mean_phonon_energy_meV": null, "huang_rhys_factor": null, "classical_barrier_to_nonradiative_capture_eV": null, "emission_peak_if_radiative_eV": null, "emission_width_at_300_K_eV": null}}, "ground_state": {"method": "r²SCAN", "program": "our DFT code", "energy_above_hull_meV_per_atom": 27, "magnetic_order": "none"}, "notes_on_the_results": {"notes": ["Those differ slightly, which adds to the error of any difference between the runs, and can by itself fail a check.", "Aligned by the mean electrostatic potential, HSE06's valence-band top lies 0.42 eV below r²SCAN's, and its conduction-band bottom 0.75 eV above r²SCAN's, whose gap is 1.10 eV with the supercell's settings. These values leave out spin–orbit coupling, which narrows the ground state's gap by 0.21 eV. Unless it is said below, a deep level stays put while those edges move, so its depth changes by that edge's shift.", "The formation energies and levels are from single points in our DFT code with r²SCAN, at the same k-point, on the structures that VASP relaxed: the perfect cell's and the defect's at charges of +4, +3, +2, +1, 0, −1, −2, −3 and −4. The elements' energies are our DFT code's too, as the chemical potentials are. The structures, the spins, the orbitals that decide which states count and the relaxation that follows a capture are VASP's. So are r²SCAN's own gap and band edges above.", "At a charge of −4, with two unpaired electrons and 75% of the atoms' spin on one Ni, it has 6 N at 2.31 to 2.43 Å, where U had 6 N at 2.17 to 2.26 Å. At a charge of −1, with one unpaired electron and 83% of the atoms' spin on two N and two U, it has 5 N at 1.89 to 2.31 Å, where U had 6 N at 2.17 to 2.26 Å (of which 1 N is now 3.12 Å away), and lies 0.5 Å off the site, and 2 N atoms have moved 0.9 Å towards the defect's site, and two N have formed a bond of 1.30 Å. At a charge of 0, with two unpaired electrons and 49% of the atoms' spin on one Ni, it has 5 N at 1.93 to 2.06 Å, where U had 6 N at 2.17 to 2.26 Å (of which 1 N is now 3.19 Å away), and lies 0.5 Å off the site, and 2 N atoms have moved 0.9 Å towards the defect's site, and two N have formed a bond of 1.27 Å. At a charge of +1, with one unpaired electron and 69% of the atoms' spin on one Ni, it has 5 N at 1.87 to 2.06 Å, where U had 6 N at 2.17 to 2.26 Å (of which 1 N is now 3.16 Å away), and lies 0.6 Å off the site, and 2 N atoms have moved 0.9 to 1.1 Å off their sites, and two N have formed a bond of 1.20 Å. At a charge of +3, with three unpaired electrons and 43% of the atoms' spin on one Ni, it has 4 N at 1.80 to 2.07 Å, where U had 6 N at 2.17 to 2.26 Å (of which 2 N are now 2.85 to 3.09 Å away), and lies 0.6 Å off the site, and one N atom has moved 2.3 Å off its site, and two N have formed a bond of 1.17 Å.", "By these energies the crystal can't form from N₂ at 1000 K and 1 bar (−1.03 eV for N), so, of the growths that its competing phases allow, the one that needs the least of that gas is taken, whether or not it is the best. These energies put the crystal 27 meV per atom above its competing phases of other formulas, which is within the functional's error, so it is taken as level with them, which narrows the chemical potentials' range or fixes them.", "Where a closed shell's last filled and first empty orbitals lay close in energy and were at least partly localised, our DFT code relaxed it in r²SCAN both without spin and as a triplet. For the charge of 0, where they lay 0.56 eV apart, the triplet was then relaxed in VASP too, and there it lies 0.32 eV lower than the closed shell, and so takes its place. For the charge of −2, where they lay 0.26 eV apart, the triplet was then relaxed in VASP too, and there it lies 0.28 eV lower than the closed shell, and so takes its place. The same test on that triplet gave a quintet, which lies 0.48 eV higher than the triplet once the spread carriers have moved with the band edges (0.27 eV lower before). So the spin at −2 is unsure in r²SCAN. No state with opposed spins and no net moment was sought.", "For the charge of −2 the higher spin is passed over only for how its spread carriers are counted. With the true, wider gap the defect might hold them otherwise than in r²SCAN, and that spin might then be the lower. So the energy at a charge of −2 turns on that, and isn't settled. That leaves the list of stable charges and the levels (0/−1) and (−1/−4) unsettled.", "At a charge of −4 the defect can capture a hole from the valence-band top, which frees 1.30 eV. The energy that the atoms then give to phonons is uncertain, since before they move the captured carrier may lie partly in a band, so it isn't given, and nor is what follows from it. Any error in HSE06's gap passes into these energies. This capture is at the level (−3/−4), 1.30 eV above the valence-band top and 0.97 eV below the conduction-band bottom. That isn't among the levels above, since the state at a charge of −3 seems to miss being stable by 0.23 eV (which isn't settled) where it comes nearest. In that state, with one unpaired electron and 75% of the atoms' spin on one Ni, it has 6 N at 2.10 to 2.55 Å, where U had 6 N at 2.17 to 2.26 Å. Transitions within Ni's own d or f shells weren't calculated.", "Where Ni has a partly filled d or f shell, its levels are less sure, since r²SCAN misplaces such a shell. The spin isn't settled, since with three unpaired electrons the charge of +1 lies only about 0.08 eV higher than with one. Much of the conduction-band bottom lies on U, whose 5f levels r²SCAN misplaces, so the defect's levels are less sure than usual.", "This method gives each carrier all of its band edge's move from r²SCAN to HSE06, or none of it, though a carrier may really take a part. Carriers that several atoms near the defect share are given none, which may leave the calculated state too low at a charge of +4, +3, +2 and +1. Carriers in a wide orbital are given all of it, which raises the calculated state by 0.8 eV at a charge of +4, and may be too much. So the energy at a charge of +4, +3 or +2 turns on that, and isn't settled. That leaves the list of stable charges and the level (+3/+1) unsettled.", "The state at a charge of −2 came out unstable beside a stable one with an odd electron, from whose structure it wasn't started. So a lower form or spin of it may have been missed, and its energy and levels aren't settled. That charge may be the lowest in mid-gap, so the energy there isn't settled.", "These numbers aren't settled, and are only for information. The charges that came out stable are +3, +1, 0, −1 and −4. With the Fermi level at the valence-band top, the formation energy came out at 2.63 eV at a charge of +4, 1.04 eV at +3, 1.67 eV at +2 and 5.76 eV at −2. Counted from the valence-band top, the runs put the level (+3/+1) at 0.39 eV, the level (0/−1) at 1.52 eV and the level (−1/−4) at 1.53 eV. In mid-gap the formation energy came out at 2.61 eV.", "With the Fermi level less than 0.09 eV below the conduction-band bottom its energy is below zero, so it would form until it had pushed the Fermi level back.", "The size correction reaches 2.3 eV, so the energy at a charge of −4 is less sure. Its structure at a charge of −2 isn't described here, and may differ by bonds that are broken or made. Only the nearest neighbours are listed, so longer bonds may be left out.", "The remaining notes are on the crystal's structure and ground state.", "At its size, the gap in r²SCAN is typically 20 to 40% too narrow, by our tests, and can be under half the real one."]}, "run_times": {"this_property": ["Our DFT code, r²SCAN single point (16 atoms, 50 k-points): 9 s on 4 vCPUs (Intel Xeon).", "Our DFT code, HSE06 single point (16 atoms, 4×4×4 k-mesh): 36 s on 16 vCPUs (Intel Xeon).", "Our DFT code, r²SCAN single point with band energies (16 atoms, 108 k-points, bands at 4 k-points): 18 s on 4 vCPUs (Intel Xeon).", "Our DFT code, r²SCAN DFPT Γ-point phonons, permittivity and Born charges with their ground state (16 atoms, 98 k-points, 256-point k-mesh for the field's response in a reduced basis): 19 min on 16 vCPUs (Intel Xeon).", "pydefect, finite-size charge corrections, 60 runs: 2 to 4 s each on 4 vCPUs, summing to 2.5 min.", "Our DFT code, r²SCAN relaxation of a supercell's atoms, to compare its spins, 6 runs (64 atoms, 1 k-point): from 80 s (3 steps) to 8.7 min (spin-polarised, 6 steps) on 4 vCPUs (Intel Xeon), summing to 28 min.", "Our DFT code, r²SCAN single point, 10 runs (64 atoms, 1 k-point): from 1.7 min to 11 min (spin-polarised, charged cell) on 4 vCPUs (Intel Xeon), summing to 53 min.", "Its runs, timed or not, include those on the perfect crystal, and any on an element, but not those behind its hull of competing phases."]}}